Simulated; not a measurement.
{"formula": "Cs2Ba3Cu2Sb2S10", "space_group": "C2/m", "property": "electric field gradients and quadrupole couplings", "method": {"name": "r²SCAN+rVV10", "program": "dft", "known_error": "In our tests on 74 crystals, 83 quadrupole couplings of various elements lay typically 10% from the measured ones, and within 25% four times in five, though small ones can be far off."}, "notes": ["The gradients are for atoms at rest. Vzz is the tensor's principal value of largest size. A coupling is the size of eQVzz/h, for the isotope's tabulated quadrupole moment Q (Stone, IAEA, INDC(NDS)-0833, 2021). A site's number counts its element's sites in the structure's order.", "Spin–orbit coupling is left out, which can move the gradients at and beside Sb. In our tests it moved some heavy elements' by next to nothing, and Bi's in Bi₂Se₃ by over half.", "The remaining notes are on the crystal's structure and ground state.", "r²SCAN+rVV10 puts Cu's and Ag's filled d levels too high, so such a compound's gap is typically 0.6 to 1.1 eV too narrow, and can close."], "caution": "Some of these results are doubtful; see the notes after them.", "structure": {"cell": {"a": 16.109, "b": 7.41, "c": 9.362, "beta": 116.67}, "sites": [["Cs", "4i", 0.2888, 0, 0.0665], ["Ba", "2a", 0, 0, 0], ["Ba", "4i", 0.1655, 0, 0.5117], ["Cu", "4h", 0, 0.2923, 0.5], ["Sb", "4i", 0.4336, 0, 0.7772], ["S", "4i", 0.3844, 0, 0.4906], ["S", "8j", 0.063, 0.1448, 0.7359], ["S", "8j", 0.1677, 0.2554, 0.2267]], "relaxed_in": "r²SCAN+rVV10", "starting_structure": "a calculated one from the Open Quantum Materials Database"}, "values": {"sites": {"Cs": {"Vzz_1e21_V_per_m2": -5.05, "asymmetry": 0.27, "isotope": "133Cs", "quadrupole_coupling_size_MHz": 0.419, "highest_NQR_line_MHz": 0.089}, "Ba1": {"Vzz_1e21_V_per_m2": -5.37, "asymmetry": 0.21, "isotope": "137Ba", "quadrupole_coupling_size_MHz": 30.7, "highest_NQR_line_MHz": 15.4}, "Ba2": {"Vzz_1e21_V_per_m2": 2.2, "asymmetry": 0.95, "isotope": "137Ba", "quadrupole_coupling_size_MHz": 12.5, "highest_NQR_line_MHz": 7.14}, "Cu": {"Vzz_1e21_V_per_m2": -2.54, "asymmetry": 0.98, "isotope": "63Cu", "quadrupole_coupling_size_MHz": 13.5, "highest_NQR_line_MHz": 7.76}, "Sb": {"Vzz_1e21_V_per_m2": -27.6, "asymmetry": 0.03, "isotope": "121Sb", "quadrupole_coupling_size_MHz": 362, "highest_NQR_line_MHz": 109}, "S1": {"Vzz_1e21_V_per_m2": 10.4, "asymmetry": 0.07, "isotope": "33S", "quadrupole_coupling_size_MHz": 17.4, "highest_NQR_line_MHz": 8.71}, "S2": {"Vzz_1e21_V_per_m2": 25.0, "asymmetry": 0.24, "isotope": "33S", "quadrupole_coupling_size_MHz": 41.9, "highest_NQR_line_MHz": 21.2}, "S3": {"Vzz_1e21_V_per_m2": 13.9, "asymmetry": 0.04, "isotope": "33S", "quadrupole_coupling_size_MHz": 23.3, "highest_NQR_line_MHz": 11.6}}}, "ground_state": {"method": "r²SCAN+rVV10", "program": "dft", "energy_above_hull_meV_per_atom": 0, "magnetic_order": "none"}, "notes_on_the_results": {"notes": ["By Löwdin's projections, Cu's d orbitals hold 9.76 electrons, and dxy + dx²−y² − (dxz + dyz)/2 − dz² is −0.07, with z along the axis of Vzz. These counts move charge from anions to cations, so they compare only between sites with like neighbours, and to about 0.03 electron. A positive imbalance makes Vzz more positive, but uneven p orbitals, which aren't counted, often outweigh it.", "Where the asymmetry is near 1, Vzz's sign and axis say little."]}, "run_times": {"this_property": ["r²SCAN+rVV10 single point with electric field gradients (19 atoms, 100 k-points): 18 s on 16 vCPUs (AMD EPYC).", "r²SCAN+rVV10 single point (19 atoms, 100 k-points): 22 s on 16 vCPUs (AMD EPYC).", "Together these used 11 vCPU-minutes."]}}